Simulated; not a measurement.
{"formula": "La3TcO7", "space_group": "Cmcm", "property": "altermagnetism and spin splitting", "method": {"name": "r²SCAN", "program": "dft", "known_error": "Its classing of a given order agreed with a second analysis for all 137 antiferromagnets in our tests, and r²SCAN overstated the largest splitting by 40% in the one metal that we set against photoemission (Yang et al., arXiv:2405.12575)."}, "notes": ["These values belong to the calculated collinear order, which may well not be the real one, and another order would have others.", "The remaining notes are on the crystal's structure and ground state.", "r²SCAN can choose the wrong magnetic order, or give one to a crystal that really has none."], "caution": "Some of these results are doubtful; see the notes after them.", "values": {"is_altermagnet": true, "largest_spin_moment_within_a_sphere_μB": 1.03, "wave_type": "d", "mean_splitting_in_the_top_1_eV_of_filled_states_eV": 0.006, "mean_splitting_in_the_bottom_1_eV_of_empty_states_eV": 0.002, "largest_splitting_in_those_filled_states_eV": 0.04, "is_clearly_below_other_sorts_of_order": false, "best_other_order_less_best_altermagnet_meV_per_magnetic_atom": 0.4}, "structure": {"cell": {"a": 11.15, "b": 7.433, "c": 7.728}, "sites": [["La", "4a", 0, 0, 0], ["La", "8g", 0.2189, 0.3148, 0.25], ["Tc", "4b", 0, 0.5, 0], ["O", "4c", 0, 0.4247, 0.25], ["O", "8g", 0.1299, 0.0295, 0.25], ["O", "16h", 0.1232, 0.3181, 0.5393]], "relaxed_in": "r²SCAN", "starting_structure": "a guess, made by putting other elements into another crystal's structure, and relaxing or resizing it with learned potentials"}, "ground_state": {"method": "r²SCAN", "program": "dft", "energy_above_hull_meV_per_atom": 6, "magnetic_order": "antiferromagnetic"}, "notes_on_the_results": {"notes": ["In the calculated order, spins are opposed in all of the Tc–Tc pairs at 3.86 Å. The real crystal's pattern can be another.", "It is an altermagnet, of d-wave type. No translation or inversion takes one spin's atoms to the other's, but a twofold rotation does. So the two spins' bands are split, with a sign that changes across two surfaces through Γ. Of the orders that were searched, the best that isn't an altermagnet lies within 1 meV per Tc of it, which is too close to rank. That compares the best order of each sort on the structure and k-points of the search's rougher runs, and so leaves out what each gains by relaxing. An order that alternates from cell to cell is no altermagnet. For each of the 5 distinct ways to double the cell, the one that is most like this order was also run, with no atom moved from this order's own relaxed structure. The lowest of those, which alternates across the (110) planes, lies within 1 meV per Tc of it, which is too close to rank. The energy that is given for the best other order counts the lowest of the doubled cells too.", "The splittings leave out spin–orbit coupling, and are between each band and the same band of the other spin at its k-point. A mean splitting is over a mesh of 251 k-points that is skewed to keep off the planes where symmetry allows no splitting. The largest splitting found in the top 1 eV of the filled states is 0.040 eV, between −0.11 and −0.07 eV from the valence top, at a point near k = (0.08, 0.31, 0.29). Bands are paired in order of energy, which understates a splitting where they cross. Here k is in the reciprocal axes of the conventional cell.", "The remaining notes are on the crystal's structure and ground state.", "Without a U, the gap in r²SCAN of a compound with moments on an open d shell can be several times too narrow."]}, "run_times": {"this_property": ["r²SCAN single point with band energies (22 atoms, 192 k-points, bands at 125 k-points, spin-polarised): 71 s on 16 vCPUs (Intel Xeon).", "r²SCAN single point, 6 runs (spin-polarised): from 15 s (22 atoms, 64 k-points) to 34 s (44 atoms, 32 k-points) on 16 vCPUs (Intel Xeon), summing to 2.4 min.", "Together these used 57 vCPU-minutes."]}}